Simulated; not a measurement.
{"material": "amorphous SiO₂/largely crystalline HfO₂ with an oxide layer of 50% La and 50% Li", "family": "dipole layers between amorphous silica and largely crystalline hafnia", "design": {"dopant": "La", "codopant": "Li", "share": 50}, "added_cations_1e14_per_cm2": {"La": 3.63, "Li": 3.63}, "method": "Learned potentials made this structure. NEP89 quenched the two films, and PET-MAD relaxed them, and then, with every mass set to 25 u, melted the middle of the stack at 5000 K, held it at 3200 K for 4.5 ps, cooled it to 1400 K in 9 ps and then to 100 K, and relaxed it. r²SCAN at 500 eV (PAW, Γ point, dipole correction) then relaxed it for up to 12 steps, towards 0.12 eV/Å. Atoms tagged 0 stayed where the potentials put them, and those tagged 2 moved as one body. The undoped stacks' and crystalline oxides' values were calculated beforehand in the DFT code, with the same PAW files. A threshold shift is the vacuum step of a blank, which is the same stack with a layer of HfO₂, less this stack's.", "check_against_measurements": "This method missed its check: for six elements, differences between mean shifts were 0.32 V off, where 0.25 was allowed and predicting no change gives 0.44. That supports a large change's direction, and not its size. The other quantities are unchecked. No measured shift was compared for Li.", "limits": "There is no silicon channel, gate metal or fixed charge, and the layer was put at the interface by hand. The potentials have no explicit long-range electrostatics. PET-MAD's energies favour large dipoles more than r²SCAN's do, so it probably exaggerates differences between layers. The slab's free faces can set its gap. The melt's height is fixed by an assumed volume for each oxide, which the added thickness mostly repeats.", "note": "This is one small glass. Its step scatters from glass to glass by 0.6 to 1.2 V, depending on the layer, so only the mean of many is a prediction. A state's shares are as the DFT code divides it among the atoms, and another division would give other shares.", "zero_of_the_shifts": "The blank only adds HfO₂ to HfO₂, which should shift nothing, yet its vacuum step lies 0.26 ± 0.05 V from that of the stack with no layer, for an unknown cause. So the zero of these shifts is unsure by about that much, and those from the blank were mostly more negative than the measured ones.", "threshold_shift_of_all_cells_V": {"mean": -0.989, "standard_error": 0.079, "cells": 128, "mean_from_the_stack_with_no_layer": -0.724}, "r2SCAN": {"vacuum_step_hafnia_less_silica_eV": -0.421, "slab_gap_eV": 4.394, "highest_filled_state_shares": {"O": 0.95, "Si": 0.0, "Hf": 0.05, "Li": 0.0, "La": 0.0}, "lowest_empty_state_shares": {"O": 0.56, "Si": 0.08, "Hf": 0.2, "Li": 0.05, "La": 0.12}, "threshold_shift_V": -1.437, "largest_force_left_eV_per_angstrom": 0.61, "dopants": {"La": {"effective_coordination_number": 5.59, "oxygen_bond_angstrom": 2.453, "share_of_its_oxygens_on_Si": 0.39, "share_of_its_oxygens_on_Hf": 0.67}, "Li": {"effective_coordination_number": 2.62, "oxygen_bond_angstrom": 1.956, "share_of_its_oxygens_on_Si": 0.7, "share_of_its_oxygens_on_Hf": 0.4}}, "Si_O_Si_bridges": 43, "oxygens_on_one_Si": 10, "O_O_bonds": 0}, "structure_from_the_learned_potentials": {"cell_angstrom": [10.5, 10.5, 29.0], "elements": "O O Si O Si O O O O O Si Si O O O O O O O Si O O Si O O O O O Si O O O O Si O Si O Si O O Si O O O Si O O O Si O Si Si Si Si Si O O O O O O O O O Si Si Si Si O Si O Si Hf O O O Hf Hf O O O O O O Hf Hf O O O O O O O O O O O O O O O Hf Hf O O Hf Hf O O Hf Hf O O O Hf O O Hf Hf Hf O Hf O O O O O Hf O O Hf Hf O Hf O O O O Hf Hf O O Hf Hf O Li O Li O O La Li O La Li O La O O La", "tags": "0001001101111000001110110011010100000101011001001011111111001111100000001122122121212221211112212222221121111222212211221121211222112111121211121111111111111111", "positions_angstrom": [[3.497, 2.172, 6.573], [4.709, 10.22, 8.9], [0.591, 2.062, 8.935], [7.486, 2.596, 9.614], [2.102, 1.363, 6.584], [1.678, 7.81, 5.476], [0.855, 2.058, 10.528], [0.351, 2.115, 13.033], [9.574, 1.588, 8.592], [8.53, 0.575, 10.941], [6.978, 4.052, 10.026], [9.332, 5.312, 11.762], [5.743, 4.065, 11.087], [1.025, 2.388, 5.918], [9.637, 4.157, 6.666], [4.038, 8.484, 6.128], [7.383, 0.137, 8.542], [5.687, 0.768, 6.733], [5.145, 8.328, 10.592], [5.211, 5.381, 11.928], [9.846, 6.691, 10.979], [10.448, 8.305, 9.208], [4.714, 0.968, 9.966], [8.134, 4.86, 10.771], [1.365, 6.654, 7.856], [8.922, 6.267, 8.287], [7.744, 7.82, 9.944], [2.368, 7.853, 10.15], [2.509, 8.99, 6.234], [6.416, 9.325, 15.061], [2.26, 10.498, 5.708], [3.535, 0.907, 11.082], [4.19, 7.248, 8.504], [8.236, 1.189, 9.41], [9.948, 6.637, 5.941], [6.011, 10.142, 7.875], [7.526, 5.428, 6.247], [3.948, 7.367, 10.08], [5.747, 3.474, 6.648], [6.4, 6.584, 12.021], [4.978, 2.168, 7.188], [8.997, 5.536, 13.295], [10.476, 4.244, 11.5], [4.911, 2.234, 8.831], [9.001, 5.64, 6.795], [0.81, 0.688, 15.304], [5.216, 6.1, 6.608], [1.629, 1.094, 8.132], [1.019, 3.085, 11.832], [0.963, 3.523, 8.295], [1.38, 1.798, 14.311], [9.22, 7.234, 9.557], [7.194, 0.239, 11.905], [2.888, 0.046, 12.44], [6.617, 7.931, 11.109], [4.048, 6.04, 10.973], [4.748, 4.876, 13.335], [1.453, 9.988, 12.026], [6.573, 4.87, 8.701], [2.074, 9.091, 7.786], [8.201, 0.737, 15.869], [6.014, 0.833, 10.963], [7.242, 0.828, 13.38], [3.826, 9.489, 13.198], [6.885, 0.388, 14.977], [6.244, 4.941, 7.094], [4.938, 7.596, 7.136], [1.471, 7.997, 8.782], [6.199, 8.6, 7.408], [1.042, 6.544, 6.257], [1.518, 5.007, 5.973], [0.704, 3.779, 6.693], [9.88, 9.315, 19.396], [4.581, 0.028, 19.938], [6.349, 6.56, 21.709], [9.849, 4.036, 21.519], [6.393, 3.958, 19.331], [8.099, 5.444, 22.001], [8.095, 9.323, 23.455], [0.419, 7.737, 19.044], [6.349, 4.035, 21.517], [3.43, 0.675, 17.374], [2.848, 6.559, 21.711], [6.398, 5.594, 18.022], [4.598, 5.445, 22.001], [1.097, 0.197, 21.987], [8.102, 6.884, 23.521], [4.095, 3.888, 16.742], [9.848, 1.316, 21.701], [1.827, 2.589, 18.802], [8.121, 0.1, 19.833], [2.622, 5.895, 18.002], [4.608, 5.262, 19.792], [4.596, 9.324, 23.459], [4.599, 6.884, 23.524], [8.103, 2.754, 19.642], [6.346, 9.287, 21.506], [4.597, 4.07, 23.47], [9.849, 6.562, 21.699], [4.596, 1.628, 23.516], [9.849, 9.29, 21.504], [6.349, 8.034, 23.092], [0.937, 6.982, 17.262], [6.346, 0.41, 17.918], [2.848, 9.285, 21.505], [8.179, 1.388, 18.05], [9.794, 3.977, 19.331], [9.459, 7.874, 16.766], [9.787, 0.018, 17.773], [1.097, 5.444, 22.0], [9.849, 8.032, 23.086], [1.099, 4.071, 23.472], [1.098, 1.628, 23.518], [4.5, 2.696, 19.176], [2.848, 8.033, 23.092], [2.848, 1.311, 21.7], [2.396, 3.664, 12.3], [4.953, 2.123, 17.113], [9.848, 2.778, 23.099], [6.348, 2.777, 23.098], [1.474, 3.121, 15.218], [10.157, 9.631, 15.886], [8.097, 4.07, 23.474], [1.129, 0.036, 19.839], [2.847, 4.035, 21.516], [5.073, 8.239, 18.307], [1.045, 4.92, 19.94], [4.597, 0.195, 21.985], [1.094, 6.883, 23.522], [6.348, 1.312, 21.703], [6.28, 9.502, 19.316], [2.839, 4.242, 19.312], [8.098, 1.628, 23.52], [2.877, 0.908, 19.268], [1.48, 8.67, 16.31], [9.946, 5.409, 17.822], [0.92, 5.811, 15.569], [1.097, 9.323, 23.458], [8.25, 6.53, 17.923], [8.098, 0.198, 21.986], [2.777, 1.284, 13.594], [8.192, 5.273, 19.753], [4.604, 6.442, 17.776], [2.848, 2.777, 23.095], [7.955, 8.208, 19.021], [3.992, 2.874, 12.522], [9.424, 9.0, 14.193], [10.432, 0.52, 11.908], [7.125, 9.114, 12.082], [5.52, 1.223, 15.362], [3.039, 4.944, 14.969], [1.013, 8.258, 11.679], [9.708, 2.812, 17.607], [7.84, 7.471, 14.391], [0.881, 1.941, 17.129], [6.748, 2.94, 17.553], [3.96, 9.356, 15.552], [4.205, 6.981, 15.908], [7.986, 5.869, 15.991], [9.69, 4.337, 15.582]]}, "structure_after_r2SCAN": {"cell_angstrom": [10.5, 10.5, 29.0], "elements": "O O Si O Si O O O O O Si Si O O O O O O O Si O O Si O O O O O Si O O O O Si O Si O Si O O Si O O O Si O O O Si O Si Si Si Si Si O O O O O O O O O Si Si Si Si O Si O Si Hf O O O Hf Hf O O O O O O Hf Hf O O O O O O O O O O O O O O O Hf Hf O O Hf Hf O O Hf Hf O O O Hf O O Hf Hf Hf O Hf O O O O O Hf O O Hf Hf O Hf O O O O Hf Hf O O Hf Hf O Li O Li O O La Li O La Li O La O O La", "tags": "0001001101111000001110110011010100000101011001001011111111001111100000001122122121212221211112212222221121111222212211221121211222112111121211121111111111111111", "positions_angstrom": [[3.497, 2.172, 6.573], [4.709, 10.22, 8.9], [0.591, 2.062, 8.935], [7.423, 2.553, 9.5], [2.102, 1.363, 6.584], [1.678, 7.81, 5.476], [0.888, 2.181, 10.507], [0.421, 2.384, 13.023], [9.574, 1.588, 8.592], [8.527, 0.579, 10.91], [7.036, 4.013, 9.978], [9.405, 5.324, 11.657], [5.832, 4.053, 11.054], [1.025, 2.388, 5.918], [9.637, 4.157, 6.666], [4.038, 8.484, 6.128], [7.383, 0.137, 8.542], [5.687, 0.768, 6.733], [5.111, 8.358, 10.599], [5.31, 5.386, 11.851], [9.641, 6.805, 10.988], [10.448, 8.305, 9.208], [4.684, 0.977, 9.933], [8.325, 4.636, 10.677], [1.365, 6.654, 7.856], [8.922, 6.267, 8.287], [7.687, 7.935, 9.798], [2.375, 7.852, 10.133], [2.509, 8.99, 6.234], [6.67, 9.525, 14.938], [2.26, 10.498, 5.708], [3.478, 0.916, 10.999], [4.19, 7.248, 8.504], [8.236, 1.189, 9.41], [9.948, 6.637, 5.941], [6.011, 10.142, 7.875], [7.526, 5.428, 6.247], [3.93, 7.376, 10.079], [5.747, 3.474, 6.648], [6.509, 6.578, 11.865], [4.978, 2.168, 7.188], [8.994, 5.478, 13.179], [10.776, 4.544, 11.434], [4.911, 2.234, 8.831], [9.001, 5.64, 6.795], [0.86, 0.859, 15.108], [5.216, 6.1, 6.608], [1.629, 1.094, 8.132], [1.14, 3.224, 11.747], [0.963, 3.523, 8.295], [1.532, 1.977, 14.199], [9.174, 7.314, 9.504], [7.178, 0.257, 11.813], [2.888, 0.104, 12.386], [6.61, 7.975, 11.015], [4.108, 6.03, 10.944], [4.915, 4.873, 13.278], [1.396, 10.118, 12.142], [6.573, 4.87, 8.701], [2.074, 9.091, 7.786], [8.165, 1.273, 15.588], [5.971, 0.833, 10.923], [7.277, 0.987, 13.207], [3.878, 9.567, 13.102], [6.92, 0.637, 14.795], [6.244, 4.941, 7.094], [4.938, 7.596, 7.136], [1.471, 7.997, 8.782], [6.199, 8.6, 7.408], [1.042, 6.544, 6.257], [1.518, 5.007, 5.973], [0.704, 3.779, 6.693], [9.882, 9.425, 19.039], [4.622, 0.086, 19.568], [6.449, 6.63, 21.332], [9.949, 4.107, 21.142], [6.612, 4.196, 18.997], [8.198, 5.515, 21.624], [8.194, 9.394, 23.078], [0.073, 7.709, 18.502], [6.449, 4.106, 21.14], [3.432, 0.834, 17.054], [2.948, 6.629, 21.334], [6.562, 5.85, 17.763], [4.698, 5.516, 21.624], [1.197, 0.267, 21.61], [8.202, 6.955, 23.144], [4.152, 4.138, 16.684], [9.948, 1.386, 21.324], [1.754, 2.707, 18.58], [8.205, 0.204, 19.458], [2.703, 6.093, 17.637], [4.718, 5.338, 19.417], [4.696, 9.395, 23.082], [4.698, 6.954, 23.147], [8.24, 2.884, 19.294], [6.445, 9.358, 21.128], [4.696, 4.141, 23.093], [9.948, 6.632, 21.322], [4.696, 1.699, 23.139], [9.948, 9.361, 21.126], [6.449, 8.104, 22.714], [1.019, 6.96, 16.892], [6.358, 0.599, 17.596], [2.948, 9.356, 21.128], [8.251, 1.537, 17.7], [10.015, 4.016, 18.963], [9.488, 7.919, 16.154], [9.746, 0.008, 17.332], [1.197, 5.515, 21.623], [9.948, 8.103, 22.709], [1.199, 4.141, 23.095], [1.198, 1.698, 23.141], [4.414, 2.698, 18.886], [2.948, 8.104, 22.715], [2.947, 1.382, 21.322], [2.569, 3.682, 12.228], [4.979, 2.274, 16.907], [9.948, 2.848, 22.722], [6.448, 2.848, 22.72], [1.712, 3.221, 15.191], [10.418, 9.66, 15.568], [8.197, 4.141, 23.096], [1.167, 0.059, 19.436], [2.946, 4.105, 21.139], [5.069, 8.419, 17.868], [1.178, 5.098, 19.55], [4.696, 0.266, 21.608], [1.193, 6.954, 23.144], [6.448, 1.382, 21.326], [6.321, 9.629, 18.931], [2.971, 4.319, 18.882], [8.198, 1.699, 23.142], [2.921, 1.026, 18.961], [1.628, 8.721, 16.047], [10.103, 5.393, 17.391], [0.966, 5.945, 15.144], [1.196, 9.394, 23.081], [8.471, 6.67, 17.602], [8.198, 0.269, 21.609], [2.892, 1.389, 13.504], [8.378, 5.376, 19.386], [4.726, 6.551, 17.453], [2.948, 2.848, 22.718], [7.938, 8.371, 18.549], [4.144, 2.838, 12.534], [9.765, 9.234, 13.714], [10.234, 0.366, 12.617], [7.127, 9.132, 12.028], [5.468, 1.353, 15.113], [3.111, 5.114, 14.704], [0.527, 8.539, 12.283], [9.824, 2.837, 17.269], [8.09, 7.581, 14.211], [1.036, 2.089, 16.834], [6.763, 3.124, 17.282], [4.172, 9.473, 15.429], [4.376, 7.047, 15.574], [8.06, 5.891, 15.723], [9.696, 4.304, 15.265]]}, "run_times": ["melt and quench of 2 cells with the learned potential PET-MAD, 64 runs (160 atoms): 3,018 to 5,734 s each on 4 vCPUs (AMD EPYC, Intel Xeon).", "r²SCAN relaxation, 128 runs (160 atoms): 147 to 932 s each on 16 vCPUs (AMD EPYC, Intel Xeon).", "HSE06 single point, 4 runs (160 atoms): 391 to 880 s each on 16 vCPUs (AMD EPYC, Intel Xeon)."]}